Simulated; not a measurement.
{"formula": "Ru5GaAl4", "space_group": "P4/mmm", "property": "Mössbauer parameters", "of": {"nucleus": "99Ru"}, "method": {"name": "r²SCAN", "program": "dft", "known_error": "In our tests its isomer shifts missed 11 measured ones by 0.06 mm/s on average, of a range of 1.9."}, "notes": ["The parameters are for atoms at rest. Velocities are for the γ ray of 89.4 keV. The coupling is eQVzz, for the excited level's tabulated quadrupole moment Q of +231 mb (Stone, IAEA, INDC(NDS)-0833, 2021). A site's number counts its element's sites in the structure's order.", "The isomer shift is against Ru metal, from the density at the nucleus by a straight line that is fitted to the measured shifts of 11 sites. Four of those are complex ions, which we calculated in salts of our own choice. We haven't compared this nucleus's calculated couplings with measured ones."], "caution": "Some of these results are doubtful; see the notes after them.", "values": {"sites": {"Ru1": {"isomer_shift_mm_per_s": -0.38, "quadrupole_coupling_mm_per_s": -0.01}, "Ru2": {"isomer_shift_mm_per_s": -0.39, "quadrupole_coupling_mm_per_s": 0.0, "Vzz_1e21_V_per_m2": 0.064, "asymmetry": 0, "Vzz_axis": "along c"}, "Ru3": {"isomer_shift_mm_per_s": -0.48, "quadrupole_coupling_mm_per_s": -0.02, "Vzz_1e21_V_per_m2": -0.21, "asymmetry": 0, "Vzz_axis": "along c"}}, "mean_isomer_shift_mm_per_s": -0.42}, "structure": {"cell": {"a": 2.986, "c": 14.923}, "sites": [["Ru", "1a", 0, 0, 0], ["Ru", "2g", 0, 0, 0.1995], ["Ru", "2g", 0, 0, 0.3998], ["Ga", "1d", 0.5, 0.5, 0.5], ["Al", "2h", 0.5, 0.5, 0.0997], ["Al", "2h", 0.5, 0.5, 0.2989]], "relaxed_in": "r²SCAN", "starting_structure": "a calculated one from the Open Quantum Materials Database"}, "ground_state": {"method": "r²SCAN", "program": "dft", "energy_above_hull_meV_per_atom": 2, "magnetic_order": "none"}, "notes_on_the_results": {"notes": ["At Ru1, a coarser mesh of k-points changes the quadrupole coupling by 0.01 mm/s.", "So its gradient, in 10²¹ V/m², isn't given as a value: Vzz = −0.095 along c and η = 0.", "By Löwdin's projections, Ru1's d orbitals hold 7.60 electrons, and dxy + dx²−y² − (dxz + dyz)/2 − dz² is +0.01, with z along the axis of Vzz; Ru2's d orbitals hold 7.60 electrons, and dxy + dx²−y² − (dxz + dyz)/2 − dz² is 0.00, with z along the axis of Vzz; Ru3's d orbitals hold 7.55 electrons, and dxy + dx²−y² − (dxz + dyz)/2 − dz² is −0.01, with z along the axis of Vzz. These counts move charge from anions to cations, so they compare only between sites with like neighbours, and to about 0.03 electron. A positive imbalance makes Vzz more positive, but uneven p orbitals, which aren't counted, often outweigh it."]}, "run_times": {"this_property": ["r²SCAN single point with electric field gradients (10 atoms, 2,888 k-points): 11 s on 16 vCPUs (AMD EPYC).", "r²SCAN single point with electric field gradients (10 atoms, 1,350 k-points): 21 s on 4 vCPUs (AMD EPYC).", "r²SCAN single point (10 atoms, 676 k-points): 14 s on 4 vCPUs (AMD EPYC).", "Together these used 5.3 vCPU-minutes."]}}